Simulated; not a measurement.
{"series": "Core levels after a step on hydroxylated monoclinic HfO₂(-111), with 2.3 terminal OH and 2.3 bridging OH per nm²: MCl₄ binds at O–H and loses Cl as HCl", "what_changes": "the central atom M", "about": "These values are gathered from the members' own records, and the series may have further members that aren't given here. A pair of members is compared in the methods that have both. The methods disagree on it if two put it in opposite orders, each by more than any stated margin, and it's otherwise too close to tell if one is within that margin. Signs are counted likewise. A percentage is null where the mean size is within the margin. Agreement between methods doesn't show that they're right.", "quantities": [{"quantity": "Cl 2p3/2 binding energy from the clean face's vacuum level, in eV", "methods_and_checks": ["Plane-wave PAW DFT in VASP 6.6.1, as the difference of total energies with and without a core hole, corrected on a surface for the hole's periodic images. Each functional takes the same structure, which r²SCAN+rVV10 in our DFT code relaxed, mostly from a learned potential's proposal. Each element's binding energies are tied to one measured line, so the functionals' agreement on their size shows little, and it's their changes between members that test them. The runs have a frozen core, and on our test molecules r²SCAN's 2p shifts of Al, Si, P and S were on average 6 to 7% larger than all-electron PySCF's, by up to 0.6 eV, and some metals' were off by as large a share or more. A small shift whose initial- and final-state parts nearly cancel can be off by a larger one. A member with unlike atoms of an element gives the sort that its note names. Unless the quantity names an element, that atom can be of another element from one member to the next, as the one that binds comes first. Outside metals each face has its own zero, its vacuum level, so a change of binding energy between faces includes that of their potentials, and spectra wouldn't show it as it stands. Members can differ in their site and coverage, and their own records have the known errors."], "members": [{"member": "Hf", "note": "2p3/2 of Cl in Cl3Hf, bonded to Hf, and to Hf of the surface; the mean of 1 at 203.58 and 1 at 203.93 in r²SCAN; its own record has a doubt; its sort is unchecked against measurements", "r²SCAN": 203.75, "HSE06": 203.78, "PBEsol": 203.76}, {"member": "Si", "note": "2p3/2 of Cl in Cl3Si, bonded to Si, and to Hf of the surface; its sort is unchecked against measurements", "r²SCAN": 204.41, "HSE06": 204.42, "PBEsol": 204.38}, {"member": "Ti", "note": "2p3/2 of Cl in Cl3Ti, bonded to Ti, and to Hf of the surface; its sort is unchecked against measurements", "r²SCAN": 203.93, "HSE06": 203.98, "PBEsol": 203.93}, {"member": "Zr", "note": "2p3/2 of Cl in Cl3Zr, bonded to Zr, and to Hf of the surface; the mean of 1 at 203.50 and 1 at 203.87 in r²SCAN; its own record has a doubt; its sort is unchecked against measurements", "r²SCAN": 203.68, "HSE06": 203.72, "PBEsol": 203.7}], "agreement": {"margin": 0.1, "all methods": {"on_each_member's_sign": {"agree": 4, "disagree": 0}, "on_each_pair's_order": {"agree": 5, "disagree": 0, "too_close_to_tell": 1}}, "HSE06 against r²SCAN": {"on_each_member's_sign": {"agree": 4, "disagree": 0}, "on_each_pair's_order": {"agree": 5, "disagree": 0, "too_close_to_tell": 1}, "mean_difference": 0.0325, "mean_absolute_difference_as_percent_of_the_mean_size": 0.0, "mean_absolute_difference_in_changes_between_members_as_percent_of_their_mean_size": 5.5}, "PBEsol against r²SCAN": {"on_each_member's_sign": {"agree": 4, "disagree": 0}, "on_each_pair's_order": {"agree": 5, "disagree": 0, "too_close_to_tell": 1}, "mean_difference": 0.0, "mean_absolute_difference_as_percent_of_the_mean_size": 0.0, "mean_absolute_difference_in_changes_between_members_as_percent_of_their_mean_size": 6.8}}}, {"quantity": "shift from the substrate's own line, of a surface atom that the species has changed, in eV", "methods_and_checks": ["Plane-wave PAW DFT in VASP 6.6.1, as the difference of total energies with and without a core hole, corrected on a surface for the hole's periodic images. Each functional takes the same structure, which r²SCAN+rVV10 in our DFT code relaxed, mostly from a learned potential's proposal. Each element's binding energies are tied to one measured line, so the functionals' agreement on their size shows little, and it's their changes between members that test them. The runs have a frozen core, and on our test molecules r²SCAN's 2p shifts of Al, Si, P and S were on average 6 to 7% larger than all-electron PySCF's, by up to 0.6 eV, and some metals' were off by as large a share or more. A small shift whose initial- and final-state parts nearly cancel can be off by a larger one. A member with unlike atoms of an element gives the sort that its note names. Unless the quantity names an element, that atom can be of another element from one member to the next, as the one that binds comes first. Outside metals each face has its own zero, its vacuum level, so a change of binding energy between faces includes that of their potentials, and spectra wouldn't show it as it stands. Members can differ in their site and coverage, and their own records have the known errors."], "members": [{"member": "Hf", "note": "1s of surface O bonded to 2 Hf, and to Hf of the species; its own record has a doubt; its sort is unchecked against measurements", "r²SCAN": -0.14, "HSE06": -0.13, "PBEsol": -0.16}, {"member": "Si", "note": "4f7/2 of surface Hf bonded to 6 O, and to Cl of the species; its sort is unchecked against measurements", "r²SCAN": 0.25, "HSE06": 0.27, "PBEsol": 0.22}, {"member": "Ti", "note": "4f7/2 of surface Hf bonded to 6 O, and to Cl of the species; its sort is unchecked against measurements", "r²SCAN": 0.23, "HSE06": 0.25, "PBEsol": 0.21}, {"member": "Zr", "note": "1s of surface O bonded to 2 Hf, and to Zr of the species; its own record has a doubt; its sort is unchecked against measurements", "r²SCAN": -0.12, "HSE06": -0.11, "PBEsol": -0.14}], "agreement": {"margin": 0.1, "all methods": {"on_each_member's_sign": {"agree": 4, "disagree": 0}, "on_each_pair's_order": {"agree": 4, "disagree": 0, "too_close_to_tell": 2}}, "HSE06 against r²SCAN": {"on_each_member's_sign": {"agree": 4, "disagree": 0}, "on_each_pair's_order": {"agree": 4, "disagree": 0, "too_close_to_tell": 2}, "mean_difference": 0.015, "mean_absolute_difference_as_percent_of_the_mean_size": 8.1, "mean_absolute_difference_in_changes_between_members_as_percent_of_their_mean_size": 2.6}, "PBEsol against r²SCAN": {"on_each_member's_sign": {"agree": 4, "disagree": 0}, "on_each_pair's_order": {"agree": 4, "disagree": 0, "too_close_to_tell": 2}, "mean_difference": -0.0225, "mean_absolute_difference_as_percent_of_the_mean_size": 12.2, "mean_absolute_difference_in_changes_between_members_as_percent_of_their_mean_size": 2.0}}}]}